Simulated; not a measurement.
{"material": "Immm V₃B₄(001) on P4/mbm Mo₃B₂(201)", "family": "joints between two conductors", "design": {"substrate": "Mo3B2", "film": "V3B4", "fit": 1}, "method": "One abrupt interface between two stoichiometric slabs in vacuum, at 0 K, with the film strained to the substrate. Indices are on the axes of each space group's standard setting. Each crystal was relaxed beforehand in r²SCAN+rVV10 in VASP. The learned potential PET-MAD ranked its faces and endings, and with D3 chose the arrangement, and but for magnetic metals and some other magnets set the film's thinning and inner displacements and each slab's far face, which DFT holds as they are. r²SCAN+rVV10 in our DFT code (PAW, 480 eV, dipole correction) relaxed up to 6 Å on each side of the interface, and the same atoms of each slab alone, for up to three pairs of endings. The values are those of the pair with the highest work of separation less the cost of its two cuts, which is the potential's less what the bare slabs gain in DFT.", "check_against_measurements": {"summary": "The works were compared with published values for 30 pairs. The 6 pairs of solid elements, whose values rest on estimated surface energies, were 0.27 J/m² off (root mean square), but the 24 of a metal on a carbide, nitride or boride, mostly measured as liquid drops and then raised by 28% (the median by which the solid metals' calculated surface energies exceed their liquids' measured surface tensions), were 1.3 J/m² too high on average, and their differences hardly beat predicting none (1.15 against 1.26 J/m²). The work functions of 41 faces, nearly all of elements, were 0.31 eV off, and 0.11 eV too low on average. Works between other compounds, and the distance, are unchecked. About a fifth of the library was added after this comparison: most of its magnets, ordered alloys and semimetals, every crystal of over 24 atoms, and those with Pr, Nd or a noble gas.", "properties": {"work of separation": {"bar": "missed, with an error in a change of 1.18 J/m², against a bar of 0.45 and 1.44 for predicting no change", "least_change_taken_as_resolved": "1.45 J/m²"}, "contact potential": {"bar": "missed, with an error in a change of 0.41 eV, against a bar of 0.30 and 0.82 for predicting no change", "least_change_taken_as_resolved": "0.45 eV"}}}, "warnings": ["Nothing tests how far the two crystals would react in time, or whether this interface could be grown. Other faces, endings or oxygen contents can give very different values."], "substrate": {"formula": "Mo3B2", "space_group": "P4/mbm", "lattice_lengths_A": [6.01, 6.01, 3.142], "face": "(201)", "cells_in_the_ending": 1, "outer_planes_before_relaxing": "Mo₂B₂, Mo₂ at 0.5 Å, Mo₂B₂ at 0.9 Å, Mo₂B₂ at 2.2 Å", "on_the_relaxed_bare_face": "each element's outermost atom lies at a depth of 0.0 Å for B and 0.3 Å for Mo", "bare_work_function_eV": 4.78}, "film": {"formula": "V3B4", "space_group": "Immm", "lattice_lengths_A": [2.967, 3.022, 13.148], "face": "(001)", "cells_in_the_ending": 1, "outer_planes_before_relaxing": "V, B at 0.7 Å, B at 1.6 Å, V at 2.5 Å", "on_the_relaxed_bare_face": "each element's outermost atom lies at a depth of 0.0 Å for V and 0.6 Å for B", "note": "The lattice lengths are the unstrained crystal's, and the bare levels the strained film's.", "bare_work_function_eV": 4.14}, "fit": "6 cells of V₃B₄(001) on 1 of Mo₃B₂(201), with [010] along [010], in 52.3 Å² and 144 atoms; the film is strained by −0.5% and −2.3% in the plane and +0.6% along its normal", "values": {"work_of_separation_J_per_m2": 4.85, "shortest_distance_across_A": 1.95, "contact_potential_eV": -0.64}, "standard_errors": {}, "definitions": {"work_of_separation_J_per_m2": "The energy to part the interface into two relaxed slabs, with the film still strained.", "shortest_distance_across_A": "The shortest distance between an atom of the substrate and one of the film.", "contact_potential_eV": "The film's work function less the substrate's, on the bare faces that join."}, "search": ["the learned potential PET-MAD, with D3's dispersion, relaxed 32 placings, and has a work of separation of 5.06 J/m² for this one", "Mo₃B₂ ends, before relaxing and in one cell of its face, in Mo₂B₂, Mo₂ at 0.5 Å, Mo₂B₂ at 0.9 Å, Mo₂B₂ at 2.2 Å", "V₃B₄ ends, before relaxing and in one cell of its face, in V, B at 0.7 Å, B at 1.6 Å, V at 2.5 Å"], "other_endings": [], "bonding": "shortest distance across 1.95 Å (B–B, the film's atom first); contacts within 1.17 times their covalent radii and 0.7 Å of both atoms' shortest: B–B 1.9 per nm² at 1.95 Å, V–B 11.5 per nm² at 2.03–2.46 Å, V–Mo 19.1 per nm² at 2.33–3.01 Å, B–Mo 3.8 per nm² at 2.62–2.72 Å", "structure": {"cell_A": [[6.01, 0.0, 0.0], [0.0, 8.696, 0.0], [0.0, 0.0, 38.4]], "symbols": "B B Mo Mo Mo Mo Mo Mo B B B B Mo Mo Mo Mo Mo Mo B B B B Mo Mo Mo Mo Mo Mo B B B B Mo Mo Mo Mo Mo Mo B B B B Mo Mo Mo Mo Mo Mo B B B B Mo Mo Mo Mo Mo Mo B B V B B V B B V V B B V B B V V B B V B B V V B B V B B V V B B V B B V V B B V B B V V B B V B B V V B B V B B V V B B V B B V V B B V B B V V B B V B B V V B B V B B V", "substrate_atoms": 60, "positions_from_the_learned_potential_A": [[0.72, 6.63, 6.78], [2.28, 2.28, 6.78], [1.85, 4.6, 7.03], [1.15, 0.25, 7.03], [0.03, 2.68, 7.21], [2.97, 7.03, 7.21], [3.98, 0.86, 7.57], [5.04, 5.2, 7.57], [5.32, 7.52, 7.42], [3.69, 3.17, 7.41], [0.65, 4.3, 8.9], [2.35, 8.65, 8.9], [1.95, 2.3, 9.07], [1.06, 6.65, 9.07], [0.0, 0.41, 9.3], [3.0, 4.76, 9.3], [4.05, 7.25, 9.66], [4.97, 2.91, 9.66], [5.33, 5.23, 9.82], [3.69, 0.88, 9.82], [0.66, 2.01, 11.02], [2.34, 6.36, 11.02], [1.98, 8.68, 11.2], [1.03, 4.34, 11.2], [6.01, 6.82, 11.52], [3.0, 2.48, 11.52], [4.04, 4.96, 11.85], [4.97, 0.61, 11.85], [5.33, 2.93, 12.0], [3.68, 7.28, 12.0], [0.68, 8.42, 13.2], [2.33, 4.07, 13.2], [1.97, 6.39, 13.35], [1.04, 2.05, 13.35], [0.0, 4.55, 13.66], [3.01, 0.16, 13.7], [4.04, 2.67, 13.99], [4.98, 7.03, 14.04], [5.33, 0.63, 14.19], [3.66, 5.02, 14.15], [0.68, 6.15, 15.45], [2.35, 1.76, 15.32], [1.95, 4.12, 15.5], [1.05, 8.45, 15.56], [0.01, 2.23, 15.81], [2.98, 6.59, 15.91], [4.05, 0.34, 16.24], [4.96, 4.75, 16.06], [5.34, 7.08, 16.43], [3.67, 2.69, 16.24], [0.68, 3.83, 17.51], [2.33, 8.18, 17.76], [2.04, 1.82, 17.55], [0.95, 6.17, 17.87], [0.08, 0.06, 18.19], [2.98, 4.26, 18.02], [4.01, 6.7, 18.32], [4.9, 2.49, 18.11], [5.29, 4.69, 18.18], [3.75, 0.41, 18.93], [0.67, 0.45, 31.62], [5.18, 1.9, 31.1], [5.18, 0.45, 30.12], [0.67, 1.9, 29.22], [5.18, 0.45, 28.39], [5.18, 1.9, 27.45], [0.67, 3.35, 26.77], [2.18, 1.9, 25.13], [0.67, 3.35, 24.47], [0.68, 1.9, 23.53], [5.19, 0.45, 22.68], [0.72, 1.9, 21.81], [0.69, 3.35, 20.92], [5.19, 1.83, 20.33], [3.68, 0.45, 31.62], [2.17, 1.9, 31.1], [2.18, 0.45, 30.12], [3.68, 1.9, 29.22], [2.18, 0.45, 28.39], [2.18, 1.9, 27.45], [3.68, 3.35, 26.77], [5.18, 1.9, 25.13], [3.68, 3.35, 24.47], [3.67, 1.9, 23.53], [2.18, 0.45, 22.67], [3.64, 1.9, 21.8], [3.67, 3.35, 20.87], [2.2, 1.92, 20.12], [0.67, 3.35, 31.62], [5.18, 4.8, 31.1], [5.18, 3.35, 30.12], [0.67, 4.8, 29.22], [5.18, 3.35, 28.39], [5.18, 4.8, 27.45], [0.67, 6.25, 26.77], [2.18, 4.8, 25.13], [0.67, 6.25, 24.47], [0.67, 4.8, 23.53], [5.18, 3.35, 22.67], [0.67, 4.8, 21.81], [0.67, 6.25, 20.89], [5.18, 4.78, 20.21], [3.68, 3.35, 31.62], [2.17, 4.8, 31.1], [2.18, 3.35, 30.12], [3.68, 4.8, 29.22], [2.18, 3.35, 28.39], [2.18, 4.8, 27.45], [3.68, 6.25, 26.77], [5.18, 4.8, 25.13], [3.68, 6.25, 24.46], [3.68, 4.8, 23.52], [2.18, 3.36, 22.67], [3.67, 4.8, 21.79], [3.67, 6.26, 20.85], [2.16, 4.85, 20.21], [0.67, 6.25, 31.62], [5.18, 7.7, 31.1], [5.18, 6.25, 30.12], [0.67, 7.7, 29.22], [5.18, 6.25, 28.39], [5.18, 7.7, 27.45], [0.67, 0.45, 26.77], [2.18, 7.7, 25.13], [0.68, 0.45, 24.47], [0.68, 7.7, 23.53], [5.18, 6.25, 22.67], [0.7, 7.7, 21.8], [0.71, 0.45, 20.87], [5.19, 7.7, 20.28], [3.68, 6.25, 31.62], [2.17, 7.7, 31.1], [2.18, 6.25, 30.12], [3.68, 7.7, 29.22], [2.18, 6.25, 28.39], [2.18, 7.7, 27.45], [3.68, 0.45, 26.77], [5.18, 7.7, 25.13], [3.68, 0.45, 24.47], [3.68, 7.7, 23.52], [2.17, 6.25, 22.66], [3.65, 7.69, 21.8], [3.64, 0.44, 20.88], [2.17, 7.72, 20.1]], "relaxed_positions_A": [[0.72, 6.63, 6.78], [2.28, 2.28, 6.78], [1.85, 4.6, 7.03], [1.15, 0.25, 7.03], [0.03, 2.68, 7.21], [2.97, 7.03, 7.21], [3.98, 0.86, 7.57], [5.04, 5.2, 7.57], [5.32, 7.52, 7.42], [3.69, 3.17, 7.41], [0.65, 4.3, 8.9], [2.35, 8.65, 8.9], [1.95, 2.3, 9.07], [1.06, 6.65, 9.07], [0.0, 0.41, 9.3], [3.0, 4.76, 9.3], [4.05, 7.25, 9.66], [4.97, 2.91, 9.66], [5.33, 5.23, 9.82], [3.69, 0.88, 9.82], [0.66, 2.01, 11.02], [2.34, 6.36, 11.02], [1.98, 8.68, 11.2], [1.03, 4.34, 11.2], [6.01, 6.82, 11.52], [3.0, 2.48, 11.52], [4.04, 4.96, 11.85], [4.97, 0.61, 11.85], [5.33, 2.93, 12.0], [3.68, 7.28, 12.0], [0.68, 8.42, 13.2], [2.33, 4.07, 13.2], [1.97, 6.39, 13.35], [1.04, 2.05, 13.35], [0.01, 4.54, 13.65], [3.01, 0.17, 13.7], [4.04, 2.66, 13.98], [4.97, 7.03, 14.04], [5.33, 0.64, 14.19], [3.67, 5.02, 14.15], [0.67, 6.16, 15.45], [2.34, 1.76, 15.33], [1.96, 4.13, 15.5], [1.04, 8.44, 15.57], [0.01, 2.25, 15.81], [2.98, 6.61, 15.91], [4.07, 0.35, 16.23], [4.96, 4.74, 16.07], [5.35, 7.1, 16.42], [3.66, 2.71, 16.23], [0.69, 3.83, 17.5], [2.34, 8.17, 17.73], [2.04, 1.85, 17.56], [0.96, 6.18, 17.82], [0.11, 0.11, 18.23], [2.99, 4.29, 18.02], [4.04, 6.72, 18.31], [4.86, 2.5, 18.12], [5.31, 4.71, 18.21], [3.76, 0.43, 18.94], [0.66, 0.48, 31.66], [5.17, 1.92, 31.15], [5.17, 0.48, 30.16], [0.66, 1.92, 29.26], [5.17, 0.48, 28.43], [5.17, 1.92, 27.49], [0.66, 3.37, 26.82], [2.17, 1.92, 25.17], [0.67, 3.37, 24.5], [0.67, 1.92, 23.56], [5.18, 0.47, 22.7], [0.71, 1.92, 21.82], [0.67, 3.37, 20.93], [5.18, 1.85, 20.34], [3.67, 0.48, 31.66], [2.16, 1.92, 31.15], [2.17, 0.48, 30.16], [3.67, 1.92, 29.26], [2.17, 0.48, 28.43], [2.17, 1.92, 27.49], [3.67, 3.37, 26.82], [5.17, 1.92, 25.17], [3.67, 3.37, 24.5], [3.67, 1.92, 23.55], [2.16, 0.48, 22.69], [3.64, 1.93, 21.82], [3.67, 3.38, 20.87], [2.21, 1.95, 20.12], [0.66, 3.37, 31.66], [5.17, 4.82, 31.15], [5.17, 3.37, 30.16], [0.66, 4.82, 29.26], [5.17, 3.37, 28.43], [5.17, 4.82, 27.49], [0.66, 6.27, 26.82], [2.17, 4.82, 25.17], [0.67, 6.27, 24.5], [0.66, 4.83, 23.56], [5.17, 3.37, 22.7], [0.66, 4.82, 21.83], [0.66, 6.28, 20.91], [5.17, 4.82, 20.23], [3.67, 3.37, 31.66], [2.16, 4.82, 31.15], [2.17, 3.37, 30.16], [3.67, 4.82, 29.26], [2.17, 3.37, 28.43], [2.17, 4.82, 27.49], [3.67, 6.27, 26.82], [5.17, 4.82, 25.17], [3.67, 6.27, 24.5], [3.67, 4.82, 23.55], [2.17, 3.38, 22.7], [3.66, 4.83, 21.81], [3.65, 6.28, 20.86], [2.14, 4.87, 20.21], [0.66, 6.27, 31.66], [5.17, 7.72, 31.15], [5.17, 6.27, 30.16], [0.66, 7.72, 29.26], [5.17, 6.27, 28.43], [5.17, 7.72, 27.49], [0.66, 0.48, 26.82], [2.17, 7.72, 25.17], [0.67, 0.48, 24.5], [0.67, 7.72, 23.56], [5.17, 6.27, 22.71], [0.7, 7.72, 21.82], [0.71, 0.47, 20.86], [5.17, 7.72, 20.3], [3.67, 6.27, 31.66], [2.16, 7.72, 31.15], [2.17, 6.27, 30.16], [3.67, 7.72, 29.26], [2.17, 6.27, 28.43], [2.17, 7.72, 27.49], [3.67, 0.48, 26.82], [5.17, 7.72, 25.17], [3.67, 0.48, 24.5], [3.66, 7.72, 23.55], [2.16, 6.28, 22.69], [3.64, 7.72, 21.82], [3.64, 0.47, 20.89], [2.16, 7.75, 20.1]], "largest_force_eV_per_A": 0.053}, "run_times": ["structure search with the learned potential PET-MAD and D3 (144 atoms): 301 s on 16 vCPUs (AMD EPYC).", "r²SCAN+rVV10 relaxation of a slab in our DFT code, 3 runs (60 to 144 atoms): 77 to 299 s each on 16 vCPUs (Intel Xeon).", "r²SCAN+rVV10 single point of a slab in our DFT code, 3 runs (60 to 144 atoms): 31 to 199 s each on 16 vCPUs (AMD EPYC, Intel Xeon)."]}